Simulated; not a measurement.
{"formula": "RhSn2", "space_group": "I4/mcm", "property": "Mössbauer parameters", "of": {"nucleus": "119Sn"}, "method": {"name": "r²SCAN", "program": "dft", "known_error": "In our tests its isomer shifts missed 27 measured ones by 0.12 mm/s on average, and its splittings were typically a quarter off, and too large for tin(II)."}, "notes": ["The parameters are for atoms at rest. The splitting has the sign of eQVzz, for the excited nucleus's tabulated quadrupole moment Q of −132 mb (Stone, IAEA, INDC(NDS)-0833, 2021).", "The isomer shift is against CaSnO₃ or SnO₂, from the density at the nucleus by a straight line that is fitted to measured shifts. How well it ranks similar crystals hasn't been tested.", "Spin–orbit coupling is left out, which can move the gradients at and beside Sn. In our tests it moved some heavy elements' by next to nothing, and Bi's in Bi₂Se₃ by over half.", "Where the asymmetry is near 1, the signs and Vzz's axis say little.", "The remaining notes are on the crystal's structure and ground state.", "A real form can lie above another if it is made at high pressure or temperature. DFT can also misrank two forms, as r²SCAN puts rutile above anatase, and hcp Co above bcc."], "structure": {"cell": {"a": 6.428, "c": 5.722}, "sites": [["Rh", "4a", 0, 0, 0.25], ["Sn", "8h", 0.1625, 0.6625, 0]], "relaxed_in": "r²SCAN", "starting_structure": "a measured one from the Crystallography Open Database"}, "values": {"sites": {"Sn": {"isomer_shift_mm_per_s": 2.04, "quadrupole_splitting_mm_per_s": 0.83, "Vzz_1e21_V_per_m2": -9.08, "asymmetry": 0.82, "Vzz_axis": "at right angles to c"}}}, "ground_state": {"method": "r²SCAN", "program": "dft", "energy_above_hull_meV_per_atom": 51, "magnetic_order": "none"}, "notes_on_the_results": {"notes": ["By Löwdin's projections, Sn's valence shell holds 1.45 s and 2.50 p electrons, of which the p orbital along the axis of Vzz holds 0.91 electrons, and the two across it 0.80 each on average. These counts move charge from anions to cations, so they compare only between sites with like neighbours, and to about 0.03 electron. So small an imbalance says little about the gradient. In a few test crystals an s electron was worth about +3.6 mm/s of shift, and a p electron −0.4.", "The remaining notes are on the crystal's structure and ground state.", "The crystal lies 51 meV per atom above another structure of this formula, one built by analogy with a form of IrSn₂, in space group Fm-3m."]}, "run_times": {"this_property": ["r²SCAN single point with electric field gradients (6 atoms, 15×15×15 k-mesh): 5 s on 16 vCPUs (AMD EPYC).", "r²SCAN single point with electric field gradients (6 atoms, 12×12×12 k-mesh): 16 s on 4 vCPUs (AMD EPYC).", "r²SCAN single point (6 atoms, 9×9×9 k-mesh): 10 s on 4 vCPUs (AMD EPYC).", "Together these used 3.1 vCPU-minutes."]}}